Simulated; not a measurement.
{"formula": "AgZnF6", "space_group": "R-3", "property": "effective masses", "method": {"name": "r²SCAN without spin–orbit coupling or phonons, as the bare bands' conductivity masses, averaged over each edge's carriers at 300 K", "program": "The DFT code and BoltzTraP2 26.3.1", "known_error": "We have no test on magnets or on bands as narrow as its electrons' and holes', whose masses depend strongly on the functional, and whose real carriers often hop as small polarons."}, "notes": ["A carrier's mass is the harmonic mean over directions.", "The distance to the next band is the least at one k-point, among the states within 0.1 eV of the edge.", "The masses are averaged over magnetic domains.", "The moments are held in their order, which a real crystal may have lost at 300 K. Another order, even of nearly the same energy, can halve or double a heavy mass.", "The remaining notes are on the crystal's structure and ground state.", "r²SCAN can choose the wrong magnetic order, or give one to a crystal that really has none."], "caution": "Some of these results are doubtful; see the notes after them.", "structure": {"cell": {"a": 5.055, "c": 13.852}, "sites": [["Ag", "3a", 0, 0, 0], ["Zn", "3b", 0, 0, 0.5], ["F", "18f", 0, 0.3606, 0.2494]], "relaxed_in": "r²SCAN", "starting_structure": "a calculated one from the Alexandria database"}, "values": {"electron_mass_mₑ": 3.3, "electron_masses_by_direction_mₑ": {"in the ab plane": 4.1, "along c": 2.4}, "electron_density_of_states_mass_mₑ": 6.4, "effective_density_of_conduction_states_at_300_K_per_cm3": 4.1e+20, "distance_to_the_next_conduction_band_of_its_spin_eV": 0.11, "hole_mass_mₑ": 3.4, "hole_masses_by_direction_mₑ": {"in the ab plane": 3.6, "along c": 3.1}, "hole_density_of_states_mass_mₑ": 5.6, "effective_density_of_valence_states_at_300_K_per_cm3": 3.4e+20, "distance_to_the_next_valence_band_of_its_spin_eV": 0.76}, "ground_state": {"method": "r²SCAN", "program": "dft", "energy_above_hull_meV_per_atom": 2, "magnetic_order": "antiferromagnetic"}, "notes_on_the_results": {"notes": ["The gap of these bands, 0.32 eV, is well under HSE06's, 1.54, so their edges may be other states than the real ones, or have other shapes.", "The magnetic cell is twice as large as the crystal's primitive cell. That folds the bands, so the next band can be the same one, brought from another wavevector.", "The remaining notes are on the crystal's structure and ground state.", "In its magnetic order, a distortion strains the crystal by up to 2.1% and shifts atoms by up to 0.07 Å, which is averaged out in the structure that is given.", "Without a U, the gap in r²SCAN of a compound with moments on an open d shell can be several times too narrow."]}, "run_times": {"this_property": ["r²SCAN single point with band energies, 6 runs (16 atoms, 512 k-points, spin-polarised): from 22 s (bands at 2 k-points) to 57 s (bands at 320 k-points) on 16 vCPUs (AMD EPYC), summing to 4.2 min.", "BoltzTraP2, band interpolation and Boltzmann transport (16 atoms, 8 bands, 671 irreducible k-points): 11 s on 4 vCPUs (AMD EPYC).", "Together these used 69 vCPU-minutes."]}}